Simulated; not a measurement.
{"title": "Selective deposition: a molecule's loss from a full layer of Si(nBu)(OH)₃ [butyltrihydroxysilane] on amorphous Al₂O₃ with 7.2 OH per nm², by H₂ [hydrogen]", "notation": "A star marks what is bound to the surface. Where an atom or a bond is called the face's, it may be the layer's.", "scope": "Only a few sorts of loss were searched, and “the by-product” is whatever leaves the layer. No other isomer of what leaves was searched.", "series": [{"series": "Selective deposition: a molecule's loss from a layer of Si(nBu)(OH)₃ [butyltrihydroxysilane] on each surface, by H₂ [hydrogen]", "what_changes": "the surface"}, {"series": "Selective deposition: a molecule's loss from a layer of each inhibitor on amorphous Al₂O₃ with 7.2 OH per nm², by H₂ [hydrogen]", "what_changes": "the inhibitor"}, {"series": "Selective deposition: a molecule's loss from a layer of Si(nBu)(OH)₃ [butyltrihydroxysilane] on amorphous Al₂O₃ with 7.2 OH per nm², by each co-reactant", "what_changes": "the co-reactant"}], "method": {"slab": "The slab was cut from a glass that the learned potential PET-MAD-S 1.6 quenched from the melt, and that r²SCAN+rVV10 relaxed to zero stress. Its lower part is held, and carries three split water molecules. That potential placed the water, and annealed the slab, and r²SCAN+rVV10 then chose among several forms. It carries a layer of SiC₄H₁₁O₂ from Si(nBu)(OH)₃, held by Si–O and O–Al bonds, in place of some of the face's H (Si(nBu)(OH)₃ + H* → SiC₄H₁₁O₂* + H₂O), with 4 in the cell, or 3.6 per nm². Learned potentials proposed that packing, and it's full by our own criterion. For each sort of loss up to three molecules were tried, from the half that the potential finds better held (or the nearest pairs, for a disulfide), and the easiest is given. A weaker one may go sooner, and the last ones later. For this record DFT relaxed all but the 52 held atoms of the slab's 179 (Al₃₆Si₄C₁₆H₅₄O₆₉), in a periodic cell of 10.36 by 10.70 Å at 90° (1.11 nm²) that is 32.5 Å high.", "dft": "Plane-wave PAW DFT, with a cutoff of 540 eV (around which the plane waves fade out), the Γ point alone, Gaussian smearing of 0.01 eV and a dipole correction. Each gas is one molecule in a box, at the same cutoff. Structures were converged on r²SCAN+rVV10's own forces, to 0.03 eV/Å unless a doubt says otherwise, by our optimiser, in which a learned potential only chooses the next point. Each energy is then a single point with a search for lower electronic states, magnetic ones included. The values in HSE06-D3(BJ), optB88-vdW, rev-vdW-DF2 and ωB97M-V are such single points on r²SCAN+rVV10's structures, and not those methods' own minima or saddles.", "search_for_poses": "The bound state is the lowest unreacted one that the searches for reactions met, so only places near the reacting sites were tried.", "search_for_reactions": "The sorts of reaction were chosen by rule, from the molecule's groups and the face's sites. Each was searched with the potential PET-MAD (PET-MAD-S 1.6, learned from r²SCAN without spin), with D3(BJ) added, from many docked starts at a few sites of each kind, by climbing from half-made bonds and by driving them. DFT followed the likeliest paths of the likeliest sorts, going by their tops and by how firmly their products are held. A product is its own path's, and a lower one may lie at another site. A saddle has a negative curvature in DFT, and was followed down on both sides. No barrier was searched for between the gas, the bound state and a path's own start. A lower path, or another reaction altogether, may exist.", "warnings": "The optimiser's points go through the program's interface for dynamics, which can warn of a trajectory's energy whenever the search jumps to an unrelated structure. A real change of electronic state at a given structure shows against its single point, and is then listed as a doubt.", "states": "All of these are r²SCAN+rVV10's, unless a key names another method. An atom's number is its place in the cell, and a bonded neighbour is any atom within about 1.3 times the sum of the covalent radii, which at a saddle can be a mere contact. Energies count from the surface before the step, with any arriving gas far away. An imaginary wavenumber is from DFT's curvature along a direction that the optimiser's model gave, so its size is a lower limit. A slab's gap and edges are those of the whole thin slab at its k-points, surface states and underside included, so they aren't the material's own. Where a molecule has no bound empty level, its LUMO is a state of its box. The dipole is the whole cell's, and is positive where its positive end is on top. Lists of vibrations hold the other atoms still, and so can give a smaller imaginary one. Positions are those of the molecule and the atoms that hold it, with the vacuum along +z."}, "known_errors": ["This method's transition states missed our check against measurements: r²SCAN+rVV10 put 18 of 19, mostly of small molecules on silicon and metals, lower against the gas than experiments do, and was off by 0.38 eV on average (76% of their mean size, or 3.7 decades in a rate at 250 °C), and rev-vdW-DF2 by 0.30 eV (59%). A second check judged r²SCAN+rVV10's mean errors by pass marks that we fixed beforehand. Its measurements are mostly of small molecules, and its desorptions mostly of weakly bound ones, near 200 K. The 55 free-energy barriers to desorption from metals were 22% off, mostly too high, which passes, but is no better than guessing one value for all (rev-vdW-DF2 was 30% off, mostly too low, and misses). Without Au and Ag r²SCAN+rVV10's error is 32%, which would miss. The 31 on bare oxides and graphite were 18% off, which passes (rev-vdW-DF2 was 29% off, and misses). The 20 prefactors of desorption were 1.5 decades off, mostly too high, which only just passes, but is no better than guessing one value for all. The 16 free-energy barriers to a first reaction on metals were 26% off, mostly too low, which misses (rev-vdW-DF2 was 26% off, mostly too low, and misses). The 14 free-energy barriers to a layer's decomposition on metals were 51% off, mostly too high, which misses, and is no better than guessing one value for all (rev-vdW-DF2 was 50% off, and misses). The worst was four times too high, in a perfect layer that left its fragments no free site, and 3 more layers gave no value. The 10 chances that a precursor reacts at a collision were 4.2 decades off, too high in 8, which misses, and is no better than guessing one value for all (rev-vdW-DF2 was 4.0 decades off, too high in 8, and misses). About half of those references are our estimates from the dose that saturates a face, whereas the calculation is for its best site. The 12 chances that H₂ or CH₄ reacts at a collision with a metal were 1.6 decades off, too high in 12, which passes (rev-vdW-DF2 was 1.0 decades off, too high in 10, and passes). The 43 full layers' densities were 27% off, which misses. On metals the outcome was right for 42 of 43 molecules that react on heating, and 18 of 27 that leave whole, which misses. Another 5 of its slowest cases hadn't ended. No rate was checked for a precursor of Mo, Ru or Hf, on a native oxide, or for any precursor on a layer.", "Outside the rates, energies are electronic ones, extrapolated to no smearing, with no zero-point, thermal or entropy terms and no spin–orbit coupling. They hold for this slab and coverage, and the slab's size wasn't varied for this case.", "The layer is one small, perfect patch, and its neighbours' rearranging adds noise to every energy. A molecule beside a gap, a step or an earlier loss may go much sooner. One that has made further bonds to the face or to its neighbours, which this layer leaves out, may go much later.", "These are calculated steps on ideal slabs, and no forecast of whether or where a film grows, even where the methods agree. A rule that we built on such steps called 22 of 50 published cases of selective deposition rightly (44%), where always saying “no selectivity” gets 25.", "The Al₂O₃ slab isn't in its lowest form. The values here count from the slab as it was prepared, unless they say otherwise."], "doubts": ["This is one patch of 1.1 nm² of one glass, whose sites differ from each other and from other patches'."], "binding": {"reference": "The binding counts from another form of the surface, 0.11 eV below the prepared one in r²SCAN+rVV10, which was met in this search, so that the surface's own rearrangement isn't taken for binding. “The surface alone” below is that form, whose levels and dipole can differ from the prepared one's.", "value": {"quantity": "adsorption energy, which is negative where it binds. With its sign turned it's the barrier to desorption, if none lies in the way of adsorption", "eV": {"r²SCAN+rVV10": -0.02, "HSE06-D3(BJ)": -0.03, "optB88-vdW": -0.01, "rev-vdW-DF2": 0.0, "ωB97M-V": -0.04}, "agreement": "The slab's 5 methods with dispersion span 0.04 eV."}, "held_by": "no bond or hydrogen bond, going by distances", "shortest_distances_Å": {"its H to the face's Al": 2.58}, "states": {"the surface alone": {"bonded_neighbours_Å": {"Al89": "O90 1.79, O81 1.84, O56 1.88, O71 1.88, O78 1.91"}, "bader_charges_e": {"Al89": 2.59}, "gap_eV": {"r²SCAN+rVV10": 4.67, "HSE06-D3(BJ)": 5.73}, "band_edges_from_the_vacuum_eV": {"r²SCAN+rVV10": {"highest_filled": -6.33, "lowest_empty": -1.65}, "HSE06-D3(BJ)": {"highest_filled": -7.16, "lowest_empty": -1.43}}, "dipole_e_Å": 0.03}, "the free molecule": {"bonded_neighbours_Å": {"H180": "H181 0.74", "H181": "H180 0.74"}, "bader_charges_e": {"H180": 0.0, "H181": 0.0}, "homo_lumo_gap_eV": {"r²SCAN+rVV10": 10.91, "HSE06-D3(BJ)": 11.49}}, "the bound molecule": {"bonded_neighbours_Å": {"Al89": "O90 1.79, O81 1.84, O71 1.88, O56 1.89, O78 1.92", "H180": "H181 0.75", "H181": "H180 0.75"}, "bader_charges_e": {"Al89": 2.59, "H180": 0.01, "H181": -0.01, "sum over the atoms from the gas": 0.0}, "gap_eV": {"r²SCAN+rVV10": 4.69, "HSE06-D3(BJ)": 5.74}, "dipole_e_Å": 0.0}}, "vibrations": {"method": "r²SCAN+rVV10, harmonic, with imaginary wavenumbers written as negative", "moving_atoms": "H2", "zero_point_energy_less_the_reactants_eV": 0.1, "wavenumbers_per_cm": [4332, 575, 351, 305, 276, 200]}, "positions_Å": "O56 8.67 5.97 13.49; O71 8.91 6.77 15.90; O78 6.55 7.18 14.79; O81 6.05 4.76 14.91; Al89 7.66 5.64 15.06; O90 8.69 4.20 15.35; H180 6.71 5.22 17.45; H181 7.43 5.05 17.55"}, "reactions": [{"sort": "the group's removal with the co-reactant", "equation": "C₄H₁₁O₂Si* + H₂ → C₄H₁₂O₂Si + H*", "reacting_bonds": {"where_the_path's_search_began": "with its hydrogen going to an O atom bonded to one Al and one Si, for the second molecule that was tried", "bonds_to_form": ["Si126–H180", "H181–O105"], "bonds_to_break": ["H180–H181", "Si126–O105"]}, "outcome": "Two saddles were found on the path.", "reference": "Its energies count from another form of the surface, 0.11 eV below the prepared one in r²SCAN+rVV10.", "values": [{"quantity": "barrier, from the bound molecule to the highest saddle", "eV": {"r²SCAN+rVV10": 2.17, "HSE06-D3(BJ)": 2.16, "optB88-vdW": 2.21, "rev-vdW-DF2": 2.13, "ωB97M-V": 2.31}, "agreement": "The slab's 5 methods with dispersion span 0.18 eV, or 8% of r²SCAN+rVV10's value."}, {"quantity": "energy of the highest saddle, from the reactants apart", "eV": {"r²SCAN+rVV10": 2.15, "HSE06-D3(BJ)": 2.13, "optB88-vdW": 2.2, "rev-vdW-DF2": 2.13, "ωB97M-V": 2.27}, "agreement": "The slab's 5 methods with dispersion agree on the sign, and span 0.14 eV, or 7% of r²SCAN+rVV10's value."}, {"quantity": "reaction energy with all the products on the surface, from the reactants apart", "eV": {"r²SCAN+rVV10": 1.74, "HSE06-D3(BJ)": 1.63, "optB88-vdW": 1.73, "rev-vdW-DF2": 1.66, "ωB97M-V": 1.78}, "agreement": "The slab's 5 methods with dispersion agree on the sign, and span 0.15 eV, or 9% of r²SCAN+rVV10's value."}, {"quantity": "reaction energy with the by-product in the gas, from the reactants apart", "eV": {"r²SCAN+rVV10": 2.96, "HSE06-D3(BJ)": 2.92, "optB88-vdW": 3.1, "rev-vdW-DF2": 2.77, "ωB97M-V": 2.95}, "agreement": "The slab's 5 methods with dispersion agree on the sign, and span 0.33 eV, or 11% of r²SCAN+rVV10's value."}, {"quantity": "desorption energy of the by-product, which includes the surface's relaxation afterwards, with no barrier searched for", "eV": {"r²SCAN+rVV10": 1.21, "HSE06-D3(BJ)": 1.28, "optB88-vdW": 1.37, "rev-vdW-DF2": 1.11, "ωB97M-V": 1.17}, "agreement": "The slab's 5 methods with dispersion agree on the sign, and span 0.26 eV, or 21% of r²SCAN+rVV10's value."}], "notes": ["The search met a form of the surface 0.11 eV below the one that it began from, and energies count from the lower. A state that doesn't share that form may be too high by about as much."], "states": [{"state": "the path's start", "is": "a minimum", "energy_eV": -0.02, "lengths_Å": {"Si126–H180": 4.42, "H181–O105": 3.75, "H180–H181": 0.75, "Si126–O105": 1.6}, "bonded_neighbours_Å": {"O105": "Si126 1.60, Al75 1.77", "Si126": "O105 1.60, O142 1.65, O140 1.68, C130 1.85", "H180": "H181 0.75", "H181": "H180 0.75"}, "bader_charges_e": {"O105": -1.68, "Si126": 3.23, "H180": 0.01, "H181": -0.01, "sum over the atoms from the gas": 0.0}, "gap_eV": {"r²SCAN+rVV10": 4.69, "HSE06-D3(BJ)": 5.74}, "dipole_e_Å": 0.0}, {"state": "saddle 1", "is": "a saddle", "energy_eV": 2.15, "lengths_Å": {"Si126–H180": 1.76, "H181–O105": 1.12, "H180–H181": 1.17, "Si126–O105": 1.75}, "angles_deg": {"H181–H180–Si126": 74, "O105–Si126–H180": 74, "H180–H181–O105": 136, "Si126–O105–H181": 76}, "imaginary_wavenumber_per_cm": 1016, "bonded_neighbours_Å": {"O105": "H181 1.12, Si126 1.75, Al75 1.84", "Si126": "O142 1.66, O140 1.75, O105 1.75, H180 1.76, H181 1.83, C130 1.87", "H180": "Si126 1.76", "H181": "O105 1.12, Si126 1.83"}, "bader_charges_e": {"O105": -1.54, "Si126": 3.17, "H180": -0.59, "H181": 0.5}, "gap_eV": {"r²SCAN+rVV10": 3.94, "HSE06-D3(BJ)": 4.71}, "dipole_e_Å": -0.12}, {"state": "intermediate 1", "is": "a minimum", "energy_eV": 1.82, "lengths_Å": {"Si126–H180": 1.54, "H181–O105": 0.97, "H180–H181": 1.91, "Si126–O105": 1.85}}, {"state": "saddle 2", "is": "a saddle", "energy_eV": 1.89, "lengths_Å": {"Si126–H180": 1.49, "H181–O105": 0.96, "H180–H181": 1.88, "Si126–O105": 2.34}, "angles_deg": {"H181–H180–Si126": 98, "O105–Si126–H180": 68, "H180–H181–O105": 101, "Si126–O105–H181": 91}, "imaginary_wavenumber_per_cm": 38, "bonded_neighbours_Å": {"O105": "H181 0.96, Al75 1.79", "Si126": "H180 1.49, O142 1.65, O140 1.70, C130 1.88", "H180": "Si126 1.49", "H181": "O105 0.96"}, "bader_charges_e": {"O105": -1.4, "Si126": 3.11, "H180": -0.71, "H181": 0.56}, "gap_eV": {"r²SCAN+rVV10": 4.54, "HSE06-D3(BJ)": 5.4}, "dipole_e_Å": -0.06}, {"state": "the path's end", "is": "a minimum", "energy_eV": 1.74, "lengths_Å": {"Si126–H180": 1.49, "H181–O105": 0.96, "H180–H181": 1.53, "Si126–O105": 3.24}, "bonded_neighbours_Å": {"O105": "H181 0.96, Al75 1.79", "Si126": "H180 1.49, O142 1.64, O140 1.65, C130 1.85", "H180": "Si126 1.49", "H181": "O105 0.96"}, "bader_charges_e": {"O105": -1.41, "Si126": 3.12, "H180": -0.71, "H181": 0.57}, "gap_eV": {"r²SCAN+rVV10": 4.61, "HSE06-D3(BJ)": 5.68}, "dipole_e_Å": 0.13}, {"state": "the surface after the step", "is": "a minimum", "lengths_Å": {"H181–O105": 0.96}, "bonded_neighbours_Å": {"O105": "H181 0.96, Al75 1.80", "H181": "O105 0.96"}, "bader_charges_e": {"O105": -1.4, "H181": 0.57}, "gap_eV": {"r²SCAN+rVV10": 4.62, "HSE06-D3(BJ)": 5.69}, "band_edges_from_the_vacuum_eV": {"r²SCAN+rVV10": {"highest_filled": -6.33, "lowest_empty": -1.71}, "HSE06-D3(BJ)": {"highest_filled": -7.17, "lowest_empty": -1.47}}, "dipole_e_Å": 0.02}, {"state": "the leaving gas", "is": "a molecule of SiC₄H₁₂O₂", "lengths_Å": {"Si126–H180": 1.48}, "bonded_neighbours_Å": {"Si126": "H180 1.48, O140 1.64, O142 1.65, C130 1.85", "H180": "Si126 1.48"}, "bader_charges_e": {"Si126": 3.11, "H180": -0.71}, "homo_lumo_gap_eV": {"r²SCAN+rVV10": 6.68, "HSE06-D3(BJ)": 7.09}}], "vibrations_at_its_top": {"method": "r²SCAN+rVV10, harmonic, with imaginary wavenumbers written as negative", "moving_atoms": "C4H18O5Si", "zero_point_energy_less_the_reactants_eV": 0.11, "wavenumbers_per_cm": [3672, 3638, 3593, 3546, 3511, 3414, 3091, 3079, 3049, 3032, 3014, 3009, 2990, 2987, 2966, 2784, 2067, 1612, 1499, 1488, 1484, 1471, 1441, 1426, 1395, 1372, 1334, 1317, 1297, 1252, 1222, 1219, 1203, 1152, 1090, 1063, 1055, 1014, 999, 989, 974, 949, 923, 900, 890, 883, 842, 817, 800, 770, 731, 726, 703, 680, 664, 653, 624, 605, 599, 517, 505, 483, 446, 423, 396, 387, 355, 339, 284, 272, 261, 254, 242, 177, 160, 156, 143, 117, 98, 86, 75, 56, 50, -1011]}, "positions_Å": {"saddle 1": "Al75 9.21 2.51 15.62; O105 10.09 2.50 17.23; Si126 10.73 3.78 18.25; C127 12.81 0.59 22.04; C128 12.65 2.04 21.59; C129 11.84 2.17 20.31; C130 11.59 3.62 19.89; H131 13.40 0.51 22.96; H132 11.84 0.13 22.22; H133 13.32 0.00 21.27; H134 13.64 2.50 21.44; H135 12.17 2.62 22.38; H136 12.36 1.62 19.51; H137 10.88 1.66 20.44; H138 10.99 4.12 20.66; H139 12.55 4.16 19.84; O140 12.18 3.81 17.27; H141 12.71 4.58 17.54; O142 10.13 5.30 18.00; H143 9.82 5.52 17.10; H180 9.27 3.20 19.06; H181 9.38 2.54 18.10", "the surface after the step": "Al75 9.34 2.52 15.66; O105 10.56 2.30 16.97; H181 10.55 2.87 17.74"}}, {"sort": "the group's replacement by the co-reactant", "equation": "C₄H₁₁O₃Si* + H₂ → Si(nBu)(OH)₃ + H*", "reacting_bonds": {"where_the_path's_search_began": "at an Al atom bonded to four O, for the first molecule that was tried", "bonds_to_form": ["H181–O103", "H180–Al84"], "bonds_to_break": ["H180–H181"], "bonds_free_to_break_or_stay": ["O103–Al84"]}, "outcome": "One saddle was found on the path.", "reference": "Its energies count from another form of the surface, 0.11 eV below the prepared one in r²SCAN+rVV10.", "values": [{"quantity": "barrier, from the bound molecule to the highest saddle", "eV": {"r²SCAN+rVV10": 2.25, "HSE06-D3(BJ)": 2.21, "optB88-vdW": 2.29, "rev-vdW-DF2": 2.22, "ωB97M-V": 2.42}, "agreement": "The slab's 5 methods with dispersion span 0.21 eV, or 9% of r²SCAN+rVV10's value."}, {"quantity": "energy of the highest saddle, from the reactants apart", "eV": {"r²SCAN+rVV10": 2.23, "HSE06-D3(BJ)": 2.18, "optB88-vdW": 2.28, "rev-vdW-DF2": 2.22, "ωB97M-V": 2.38}, "agreement": "The slab's 5 methods with dispersion agree on the sign, and span 0.20 eV, or 9% of r²SCAN+rVV10's value."}, {"quantity": "reaction energy with all the products on the surface, from the reactants apart", "eV": {"r²SCAN+rVV10": 1.23, "HSE06-D3(BJ)": 1.09, "optB88-vdW": 1.19, "rev-vdW-DF2": 1.15, "ωB97M-V": 1.24}, "agreement": "The slab's 5 methods with dispersion agree on the sign, and span 0.15 eV, or 12% of r²SCAN+rVV10's value."}, {"quantity": "reaction energy with the by-product in the gas, from the reactants apart", "eV": {"r²SCAN+rVV10": 2.91, "HSE06-D3(BJ)": 2.83, "optB88-vdW": 3.09, "rev-vdW-DF2": 2.71, "ωB97M-V": 2.89}, "agreement": "The slab's 5 methods with dispersion agree on the sign, and span 0.38 eV, or 13% of r²SCAN+rVV10's value."}, {"quantity": "desorption energy of the by-product, which includes the surface's relaxation afterwards, with no barrier searched for", "eV": {"r²SCAN+rVV10": 1.69, "HSE06-D3(BJ)": 1.73, "optB88-vdW": 1.9, "rev-vdW-DF2": 1.55, "ωB97M-V": 1.65}, "agreement": "The slab's 5 methods with dispersion agree on the sign, and span 0.35 eV, or 21% of r²SCAN+rVV10's value."}], "notes": ["The search met a form of the surface 0.11 eV below the one that it began from, and energies count from the lower. A state that doesn't share that form may be too high by about as much."], "states": [{"state": "the saddle", "is": "a saddle", "energy_eV": 2.23, "lengths_Å": {"H181–O103": 1.16, "H180–Al84": 1.72, "H180–H181": 1.03, "O103–Al84": 2.32}, "angles_deg": {"H180–H181–O103": 159, "Al84–O103–H181": 54, "H181–H180–Al84": 83, "O103–Al84–H180": 62}, "imaginary_wavenumber_per_cm": 464, "bonded_neighbours_Å": {"Al84": "H180 1.72, H181 1.89, O77 1.76, O87 1.81, O100 1.82, O103 2.32", "O103": "H181 1.16, Si162 1.66, Al84 2.32", "H180": "Al84 1.72", "H181": "O103 1.16, Al84 1.89"}, "bader_charges_e": {"Al84": 2.56, "O103": -1.52, "H180": -0.58, "H181": 0.45}, "gap_eV": {"r²SCAN+rVV10": 4.7, "HSE06-D3(BJ)": 5.7}, "dipole_e_Å": 0.03}, {"state": "the path's end", "is": "a minimum", "energy_eV": 1.23, "lengths_Å": {"H181–O103": 0.99, "H180–Al84": 1.58, "H180–H181": 1.4, "O103–Al84": 3.79}, "bonded_neighbours_Å": {"Al84": "H180 1.58, O77 1.74, O100 1.80, O87 1.82", "O103": "H181 0.99, Si162 1.67", "H180": "Al84 1.58", "H181": "O103 0.99"}, "bader_charges_e": {"Al84": 2.52, "O103": -1.46, "H180": -0.74, "H181": 0.58}, "gap_eV": {"r²SCAN+rVV10": 4.68, "HSE06-D3(BJ)": 5.73}, "dipole_e_Å": -0.01}, {"state": "the surface after the step", "is": "a minimum", "lengths_Å": {"H180–Al84": 1.6}, "bonded_neighbours_Å": {"Al84": "H180 1.60, O77 1.76, O100 1.82, O87 1.84", "H180": "Al84 1.60"}, "bader_charges_e": {"Al84": 2.51, "H180": -0.76}, "gap_eV": {"r²SCAN+rVV10": 4.68, "HSE06-D3(BJ)": 5.73}, "band_edges_from_the_vacuum_eV": {"r²SCAN+rVV10": {"highest_filled": -6.46, "lowest_empty": -1.78}, "HSE06-D3(BJ)": {"highest_filled": -7.29, "lowest_empty": -1.56}}, "dipole_e_Å": -0.05}]}], "rates": {"about": "Rates are by transition-state theory, from each named method's energies on r²SCAN+rVV10's structures, with a value for each temperature. The spread is the range of the methods' logarithms. rev-vdW-DF2 and optB88-vdW are close kin, so their agreement shows little. Gases are ideal, with their translation, rigid rotation, symmetry number and spin. Calculated vibrations are r²SCAN+rVV10's harmonic ones, of the whole molecule and of the surface's light atoms that it engages. A small imaginary one counts as real, and any under 50 cm⁻¹ is raised to that. Estimated vibrations come from a rule of ours, which turns a gas's rigid motions into soft vibrations and is fitted to calculated ones, so their prefactors are only typical ones. On 919 calculated states, most of them outside that fit, it misses the free energy's thermal part by 12% on average (about 13-fold in a rate at 280 °C), and by far more with bulky ligands, so it's shifted to match a like calculated state where there is one. Every site is taken to cover 0.2 nm², to match the calculated one, to ignore its neighbours and to trap each molecule that strikes it while it's empty. Desorption follows from that by detailed balance. “At once” marks a constant over kT/h, about 10¹³ s⁻¹, where this theory fails and no spread is given. A reaction's rate is how fast an unreacted site is converted for good, if that were its only reaction. A layer's group that leaves as a molecule counts as lost only once it's in the gas. The rate includes the wait for a molecule, so it can't exceed the collisions, and methods that all reach that limit may still differ on the barrier. Tunnelling, other conformers and a weakly bound molecule's free gliding are left out, so the spread isn't the whole error. These are single steps on an ideal face, and not rates of growth.", "celsius": [150, 250, 350, 450], "gas_pressure_Pa": 10, "log10_collisions_with_a_site_per_second": [5.3, 5.2, 5.2, 5.1], "the_whole_molecule": {"vibrations": "calculated", "entropy_of_adsorption_J_per_mol_K_at_250_C_and_1_bar": -98, "desorption": {"log10_rate_constant_per_second": {"r²SCAN+rVV10": ["at once", "at once", "at once", "at once"], "rev-vdW-DF2": ["at once", "at once", "at once", "at once"], "optB88-vdW": ["at once", "at once", "at once", "at once"], "HSE06-D3(BJ)": ["at once", "at once", "at once", "at once"], "ωB97M-V": ["at once", "at once", "at once", "at once"]}}, "log10_share_of_sites_taken_if_it_did_not_react": {"r²SCAN+rVV10": [-9.8, -9.7, -9.6, -9.5], "rev-vdW-DF2": [-10.1, -9.9, -9.8, -9.7], "optB88-vdW": [-9.9, -9.8, -9.7, -9.6], "HSE06-D3(BJ)": [-9.7, -9.6, -9.5, -9.5], "ωB97M-V": [-9.6, -9.5, -9.4, -9.4], "spread": [0.5, 0.4, 0.4, 0.3]}}, "reactions": [{"equation": "C₄H₁₁O₂Si* + H₂ → C₄H₁₂O₂Si + H*", "vibrations": "calculated and estimated", "over_its_transition_state_from_the_bound_molecule": {"log10_prefactor_per_second_at_250_C": 11.6, "arrhenius_activation_energy_eV_at_250_C": {"r²SCAN+rVV10": 2.12, "rev-vdW-DF2": 2.08, "optB88-vdW": 2.17, "HSE06-D3(BJ)": 2.11, "ωB97M-V": 2.27}, "log10_rate_constant_per_second": {"r²SCAN+rVV10": [-13.7, -8.8, -5.6, -3.2], "rev-vdW-DF2": [-13.2, -8.5, -5.3, -3.0], "optB88-vdW": [-14.2, -9.3, -5.9, -3.5], "HSE06-D3(BJ)": [-13.6, -8.7, -5.5, -3.1], "ωB97M-V": [-15.4, -10.2, -6.7, -4.2], "spread": [2.2, 1.7, 1.4, 1.2]}}, "log10_reverse_rate_constant_per_second": {"r²SCAN+rVV10": [10.3, 11.0, 11.6, 11.9], "rev-vdW-DF2": [9.5, 10.4, 11.0, 11.5], "optB88-vdW": [9.5, 10.4, 11.0, 11.5], "HSE06-D3(BJ)": [9.3, 10.2, 10.8, 11.3], "ωB97M-V": [9.3, 10.2, 10.9, 11.3], "spread": [1.0, 0.8, 0.8, 0.6]}, "desorption_of_its_by_product": {"log10_prefactor_per_second_at_250_C": 20.6, "arrhenius_activation_energy_eV_at_250_C": {"r²SCAN+rVV10": 1.1, "rev-vdW-DF2": 1.0, "optB88-vdW": 1.26, "HSE06-D3(BJ)": 1.17, "ωB97M-V": 1.06}, "log10_rate_constant_per_second": {"r²SCAN+rVV10": [7.5, 10.0, 11.7, 12.9], "rev-vdW-DF2": [8.7, 11.0, 12.5, "at once"], "optB88-vdW": [5.6, 8.4, 10.4, 11.8], "HSE06-D3(BJ)": [6.6, 9.3, 11.1, 12.4], "ωB97M-V": [8.0, 10.4, 12.0, "at once"], "spread": [3.1, 2.6, 2.1, null]}}, "log10_chance_that_a_colliding_molecule_reacts_before_it_leaves": {"r²SCAN+rVV10": [-31.6, -24.9, -20.6, -17.9], "rev-vdW-DF2": [-29.5, -23.7, -20.3, -17.8], "optB88-vdW": [-33.4, -26.2, -21.5, -18.4], "HSE06-D3(BJ)": [-31.2, -24.5, -20.4, -17.8], "ωB97M-V": [-31.6, -25.2, -21.4, -18.7], "spread": [3.9, 2.5, 1.2, 0.9]}, "log10_rate_per_site_per_second_if_it_were_the_only_reaction": {"r²SCAN+rVV10": [-26.4, -19.6, -15.4, -12.8], "rev-vdW-DF2": [-24.2, -18.5, -15.1, -12.6], "optB88-vdW": [-28.1, -21.0, -16.3, -13.3], "HSE06-D3(BJ)": [-25.9, -19.3, -15.2, -12.6], "ωB97M-V": [-26.3, -20.0, -16.2, -13.6], "spread": [3.9, 2.5, 1.2, 1.0]}}, {"equation": "C₄H₁₁O₃Si* + H₂ → Si(nBu)(OH)₃ + H*", "vibrations": "calculated", "over_its_transition_state_from_the_bound_molecule": {"log10_prefactor_per_second_at_250_C": 11.2, "arrhenius_activation_energy_eV_at_250_C": {"r²SCAN+rVV10": 2.21, "rev-vdW-DF2": 2.18, "optB88-vdW": 2.25, "HSE06-D3(BJ)": 2.17, "ωB97M-V": 2.38}, "log10_rate_constant_per_second": {"r²SCAN+rVV10": [-15.1, -10.0, -6.6, -4.2], "rev-vdW-DF2": [-14.7, -9.8, -6.4, -4.0], "optB88-vdW": [-15.6, -10.4, -7.0, -4.5], "HSE06-D3(BJ)": [-14.6, -9.7, -6.3, -3.9], "ωB97M-V": [-17.1, -11.7, -8.0, -5.4], "spread": [2.5, 2.0, 1.7, 1.5]}}, "log10_reverse_rate_constant_per_second": {"r²SCAN+rVV10": [0.8, 2.9, 4.3, 5.3], "rev-vdW-DF2": [-0.1, 2.2, 3.7, 4.8], "optB88-vdW": [-0.2, 2.1, 3.6, 4.7], "HSE06-D3(BJ)": [-0.3, 2.0, 3.6, 4.7], "ωB97M-V": [-0.9, 1.6, 3.2, 4.4], "spread": [1.7, 1.3, 1.1, 0.9]}, "desorption_of_its_by_product": {"log10_prefactor_per_second_at_250_C": 20.5, "arrhenius_activation_energy_eV_at_250_C": {"r²SCAN+rVV10": 1.61, "rev-vdW-DF2": 1.47, "optB88-vdW": 1.81, "HSE06-D3(BJ)": 1.65, "ωB97M-V": 1.57}, "log10_rate_constant_per_second": {"r²SCAN+rVV10": [1.3, 5.0, 7.5, 9.2], "rev-vdW-DF2": [2.9, 6.3, 8.5, 10.2], "optB88-vdW": [-1.2, 3.0, 5.8, 7.8], "HSE06-D3(BJ)": [0.8, 4.6, 7.1, 8.9], "ωB97M-V": [1.7, 5.3, 7.8, 9.5], "spread": [4.1, 3.3, 2.7, 2.4]}}, "log10_chance_that_a_colliding_molecule_reacts_before_it_leaves": {"r²SCAN+rVV10": [-30.3, -24.9, -21.4, -18.8], "rev-vdW-DF2": [-30.1, -24.9, -21.4, -18.8], "optB88-vdW": [-31.7, -25.5, -21.8, -19.2], "HSE06-D3(BJ)": [-29.6, -24.5, -21.0, -18.5], "ωB97M-V": [-32.0, -26.4, -22.6, -19.9], "spread": [2.4, 1.9, 1.6, 1.4]}, "log10_rate_per_site_per_second_if_it_were_the_only_reaction": {"r²SCAN+rVV10": [-25.0, -19.7, -16.2, -13.7], "rev-vdW-DF2": [-24.9, -19.7, -16.2, -13.7], "optB88-vdW": [-26.5, -20.3, -16.6, -14.0], "HSE06-D3(BJ)": [-24.4, -19.3, -15.8, -13.4], "ωB97M-V": [-26.7, -21.2, -17.5, -14.8], "spread": [2.3, 1.9, 1.7, 1.4]}}]}, "run_times": ["r²SCAN+rVV10 relaxation, with the learned potential PET-MAD choosing the steps, 10 runs (161 to 181 atoms): 60 to 128 s each on 16 vCPUs (AMD EPYC, Intel Xeon).", "r²SCAN+rVV10 single point, with a search for lower electronic states, 18 runs (161 to 181 atoms): 50 to 223 s each on 16 vCPUs (AMD EPYC, Intel Xeon).", "r²SCAN+rVV10 relaxation of a molecule in the DFT code, with the learned potential PET-MAD choosing the steps, 3 runs (2 to 20 atoms): 13 to 101 s each on 8 vCPUs (AMD EPYC, Intel Xeon).", "r²SCAN+rVV10 single point of a molecule in the DFT code, with a search for lower electronic states, 3 runs (2 to 20 atoms): 18 to 102 s each on 8 vCPUs (AMD EPYC, Intel Xeon).", "search for the step's paths with the learned potential PET-MAD and D3(BJ), 2 runs (181 atoms): 6,596 to 13,783 s each on 32 vCPUs (AMD EPYC).", "r²SCAN+rVV10 search for saddles and their ends in the DFT code, with the learned potential PET-MAD choosing the steps, 2 runs (181 atoms): 892 to 1,578 s each on 16 vCPUs (AMD EPYC).", "anneals by molecular dynamics, and relaxations with a learned potential, and not DFT, 2 runs (161 to 162 atoms): 16 to 38 s each on one shared H100.", "rev-vdW-DF2 single point of a molecule in the DFT code, with a search for lower electronic states, 3 runs (2 to 20 atoms): 10 to 83 s each on 8 vCPUs (AMD EPYC, Intel Xeon).", "optB88-vdW single point of a molecule in the DFT code, with a search for lower electronic states, 3 runs (2 to 20 atoms): 10 to 85 s each on 8 vCPUs (AMD EPYC, Intel Xeon).", "HSE06-D3(BJ) single point of a molecule in the DFT code, with a search for lower electronic states (2 atoms): 9 s on 8 vCPUs (AMD EPYC).", "ωB97M-V single point of a molecule in the DFT code, with a search for lower electronic states (2 atoms): 25 s on 8 vCPUs (AMD EPYC).", "HSE06-D3(BJ) single point of a molecule in the DFT code, with a search for lower electronic states, 2 runs (19 to 20 atoms): 25 to 64 s each on 16 vCPUs (AMD EPYC, Intel Xeon).", "ωB97M-V single point of a molecule in the DFT code, with a search for lower electronic states, 2 runs (19 to 20 atoms): 52 to 75 s each on 16 vCPUs (AMD EPYC).", "rev-vdW-DF2 single point, with a search for lower electronic states, 2 runs (179 atoms): 67 to 128 s each on 16 vCPUs (Intel Xeon).", "optB88-vdW single point, with a search for lower electronic states, 2 runs (179 atoms): 38 to 46 s each on 16 vCPUs (AMD EPYC).", "HSE06-D3(BJ) single point, with a search for lower electronic states, 2 runs (179 atoms): 186 to 413 s each on 16 vCPUs (AMD EPYC, Intel Xeon).", "ωB97M-V single point, with a search for lower electronic states, 2 runs (179 atoms): 493 to 829 s each on 16 vCPUs (AMD EPYC, Intel Xeon).", "rev-vdW-DF2 single points on 4 structures in the DFT code, with a search for lower electronic states (181 atoms): 187 s on 16 vCPUs (AMD EPYC).", "optB88-vdW single points on 4 structures in the DFT code, with a search for lower electronic states (181 atoms): 253 s on 16 vCPUs (Intel Xeon).", "HSE06-D3(BJ) single points on 4 structures in the DFT code, with a search for lower electronic states (181 atoms): 697 s on 16 vCPUs (AMD EPYC).", "ωB97M-V single points on 4 structures in the DFT code, with a search for lower electronic states (181 atoms): 1,967 s on 16 vCPUs (AMD EPYC).", "rev-vdW-DF2 single points on 5 structures in the DFT code, with a search for lower electronic states (181 atoms): 281 s on 16 vCPUs (AMD EPYC).", "optB88-vdW single points on 5 structures in the DFT code, with a search for lower electronic states (181 atoms): 226 s on 16 vCPUs (AMD EPYC).", "HSE06-D3(BJ) single points on 5 structures in the DFT code, with a search for lower electronic states (181 atoms): 1,748 s on 16 vCPUs (Intel Xeon).", "ωB97M-V single points on 5 structures in the DFT code, with a search for lower electronic states (181 atoms): 5,098 s on 16 vCPUs (Intel Xeon).", "r²SCAN+rVV10 force constants by finite differences in the DFT code, 18 runs (161 to 181 atoms): 76 to 1,470 s each on 16 vCPUs (AMD EPYC, Intel Xeon).", "r²SCAN+rVV10 force constants by finite differences in the DFT code, 2 runs (2 to 20 atoms): 25 to 684 s each on 8 vCPUs (AMD EPYC)."]}